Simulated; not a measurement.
{"material": "amorphous SiO₂/largely crystalline HfO₂ with an oxide layer of 50% Ba and 50% Nd", "family": "dipole layers between amorphous silica and largely crystalline hafnia", "design": {"dopant": "Ba", "codopant": "Nd", "share": 50}, "added_cations_1e14_per_cm2": {"Ba": 3.63, "Nd": 3.63}, "method": "Learned potentials made this structure. NEP89 quenched the two films, and PET-MAD relaxed them, and then, with every mass set to 25 u, melted the middle of the stack at 5000 K, held it at 3200 K for 4.5 ps, cooled it to 1400 K in 9 ps and then to 100 K, and relaxed it. r²SCAN in our DFT code at 500 eV (PAW, Γ point, dipole correction) then relaxed it for up to 12 steps, towards 0.12 eV/Å. Atoms tagged 0 stayed where the potentials put them, and those tagged 2 moved as one body. The undoped stacks' and crystalline oxides' values were calculated beforehand in our DFT code, with the same PAW files. A threshold shift is the vacuum step of a blank, which is the same stack with a layer of HfO₂, less this stack's. The learned potential is poor for open 4f shells, so it melted La in place of Nd, and only the DFT relaxation tells the two apart. There Nd is trivalent, with its 4f electrons held in the core, so their levels are left out of the gap.", "check_against_measurements": "This method missed its check: for six elements, differences between mean shifts were 0.32 V off, where 0.25 was allowed and predicting no change gives 0.44. That supports a large change's direction, and not its size. The other quantities are unchecked. No measured shift was compared for Ba. No measured shift was compared for Nd.", "limits": "There is no silicon channel, gate metal or fixed charge, and the layer was put at the interface by hand. The potentials have no explicit long-range electrostatics. PET-MAD's energies favour large dipoles more than r²SCAN's do, so it probably exaggerates differences between layers. The slab's free faces can set its gap. The melt's height is fixed by an assumed volume for each oxide, which the added thickness mostly repeats.", "note": "This is one small glass. Its step scatters from glass to glass by 0.6 to 1.2 V, depending on the layer, so only the mean of many is a prediction. A state's shares are as our DFT code divides it among the atoms, and another division would give other shares.", "caution": "Some of these results are doubtful; see the notes after them.", "zero_of_the_shifts": "The blank only adds HfO₂ to HfO₂, which should shift nothing, yet its vacuum step lies 0.26 ± 0.05 V from that of the stack with no layer, for an unknown cause. So the zero of these shifts is unsure by about that much, and those from the blank were mostly more negative than the measured ones.", "threshold_shift_of_all_cells_V": {"mean": -1.04, "standard_error": 0.076, "cells": 128, "mean_from_the_stack_with_no_layer": -0.775}, "r2SCAN": {"vacuum_step_hafnia_less_silica_eV": -1.216, "slab_gap_eV": 4.364, "highest_filled_state_shares": {"O": 0.95, "Si": 0.0, "Hf": 0.02, "Nd": 0.01, "Ba": 0.02}, "lowest_empty_state_shares": {"O": 0.4, "Si": 0.0, "Hf": 0.6, "Nd": 0.0, "Ba": 0.0}, "threshold_shift_V": -0.429, "largest_force_left_eV_per_angstrom": 0.087, "dopants": {"Ba": {"effective_coordination_number": 6.14, "oxygen_bond_angstrom": 2.745, "share_of_its_oxygens_on_Si": 0.35, "share_of_its_oxygens_on_Hf": 0.61}, "Nd": {"effective_coordination_number": 5.75, "oxygen_bond_angstrom": 2.413, "share_of_its_oxygens_on_Si": 0.5, "share_of_its_oxygens_on_Hf": 0.44}}, "Si_O_Si_bridges": 44, "oxygens_on_one_Si": 8, "O_O_bonds": 0}, "structure_from_the_learned_potentials": {"cell_angstrom": [10.5, 10.5, 30.0], "elements": "O O O O O O Si Si Si O O O Si O Si Si Si Si O O O O O Si O O O Si O O Si O O O Si O O O Si O O Si O O O O O Si Si O Si O O O O O Si O O Si O Si O Si Si Si O O Si O O O O Hf Hf O Hf Hf O O Hf O O O Hf O O O O O O O Hf O Hf O O O O O Hf Hf O O O Hf Hf Hf O Hf O Hf O O O Hf O Hf O O O O O Hf O O O O O Hf O O Hf O Hf O O O Hf O O Hf Hf O Nd O O Nd O Nd O O O Nd Ba Ba Ba O O Ba O O", "tags": "110011000000110100011000011101011011011011000001000010111000010101010111122221121222212121222121212221222112111121121212212111122212111111112212111111111111111111", "positions_angstrom": [[2.191, 5.817, 13.591], [3.193, 5.628, 10.969], [2.245, 6.961, 6.168], [9.739, 0.756, 5.382], [0.807, 1.403, 11.343], [7.013, 10.015, 10.465], [4.377, 3.445, 6.95], [8.325, 4.834, 6.73], [2.793, 5.748, 7.096], [3.972, 4.904, 6.317], [1.731, 2.239, 9.02], [9.006, 8.667, 5.709], [4.017, 10.492, 12.013], [2.476, 9.984, 11.982], [6.05, 4.673, 8.958], [7.582, 2.286, 13.241], [5.438, 9.182, 6.786], [8.047, 7.608, 6.506], [8.058, 1.578, 7.152], [0.683, 4.028, 11.021], [4.439, 7.853, 10.758], [2.16, 9.079, 7.919], [0.265, 2.458, 6.958], [9.608, 6.411, 8.741], [4.755, 3.789, 8.51], [6.983, 3.623, 9.83], [6.827, 7.628, 12.472], [0.964, 10.259, 11.454], [3.973, 8.956, 6.11], [8.654, 4.223, 11.606], [6.451, 1.424, 7.03], [6.176, 3.004, 12.792], [3.739, 3.917, 12.936], [10.213, 9.863, 7.589], [9.98, 5.126, 11.446], [9.54, 2.572, 9.694], [1.187, 9.284, 5.511], [5.588, 5.961, 9.737], [4.74, 2.748, 13.472], [9.506, 5.06, 7.842], [9.588, 6.181, 10.303], [3.394, 5.486, 12.602], [5.422, 9.258, 8.429], [1.712, 4.614, 7.568], [3.032, 2.526, 6.836], [6.487, 8.022, 6.38], [5.645, 2.652, 6.318], [4.054, 6.518, 9.892], [9.346, 2.083, 6.292], [3.34, 6.514, 8.409], [2.411, 8.58, 6.383], [6.914, 4.845, 7.577], [8.428, 3.309, 14.17], [8.411, 7.38, 8.115], [0.65, 9.585, 10.016], [10.479, 9.599, 12.524], [0.604, 2.56, 10.219], [0.404, 7.352, 8.512], [8.251, 6.157, 5.793], [1.647, 2.975, 7.59], [6.047, 0.08, 6.226], [5.256, 7.803, 12.211], [5.942, 1.275, 8.563], [8.244, 3.013, 10.605], [10.173, 9.781, 5.968], [5.795, 10.433, 9.523], [8.738, 3.546, 5.808], [4.53, 0.309, 10.53], [0.667, 8.96, 8.532], [8.122, 1.817, 11.73], [4.598, 6.524, 13.011], [4.079, 1.298, 13.012], [7.058, 1.662, 19.949], [1.996, 4.421, 23.086], [8.993, 4.414, 23.092], [0.244, 0.279, 22.794], [0.249, 7.004, 24.188], [7.163, 3.555, 20.364], [9.456, 1.678, 16.963], [7.247, 5.53, 22.807], [0.771, 2.016, 17.641], [7.247, 0.28, 22.801], [5.498, 5.86, 24.618], [0.228, 3.001, 22.603], [3.745, 1.751, 24.187], [0.237, 8.322, 18.379], [1.994, 0.611, 24.604], [5.132, 7.168, 20.614], [5.492, 3.049, 24.572], [1.902, 2.689, 16.198], [2.004, 8.304, 24.55], [3.763, 8.253, 22.599], [0.24, 1.752, 24.186], [1.82, 6.671, 17.086], [3.754, 7.006, 24.187], [4.132, 1.023, 19.786], [8.999, 8.301, 24.564], [7.263, 3.911, 18.387], [2.0, 5.864, 24.61], [1.987, 3.051, 24.553], [5.499, 9.666, 23.083], [0.363, 8.05, 20.422], [8.995, 0.606, 24.612], [3.748, 0.28, 22.792], [5.504, 8.302, 24.562], [5.908, 0.306, 19.139], [7.108, 7.99, 20.488], [5.498, 4.415, 23.095], [3.857, 9.165, 18.424], [4.005, 5.671, 19.894], [2.196, 4.499, 20.984], [6.916, 5.817, 17.886], [5.49, 0.606, 24.61], [4.942, 6.069, 18.162], [0.066, 6.145, 19.815], [7.243, 1.752, 24.194], [5.603, 9.598, 20.956], [8.994, 9.665, 23.085], [7.418, 0.902, 14.052], [9.002, 5.859, 24.616], [3.753, 3.002, 22.606], [1.882, 9.412, 20.933], [3.751, 5.528, 22.802], [3.237, 2.65, 20.344], [2.178, 8.938, 15.581], [5.329, 4.245, 20.921], [2.59, 7.139, 19.892], [8.986, 3.049, 24.57], [7.241, 2.999, 22.609], [1.997, 9.67, 23.079], [9.047, 8.806, 20.81], [0.245, 5.527, 22.801], [3.75, 8.749, 20.406], [6.097, 0.859, 17.242], [0.335, 4.179, 20.198], [9.004, 4.06, 20.963], [1.326, 2.352, 19.694], [6.978, 9.061, 18.814], [2.094, 8.689, 17.531], [1.502, 0.177, 17.594], [0.243, 8.252, 22.602], [7.251, 7.006, 24.194], [10.464, 6.117, 17.554], [7.253, 8.25, 22.604], [0.797, 7.715, 14.151], [0.12, 4.144, 18.185], [10.142, 5.89, 12.818], [7.347, 2.628, 16.363], [8.542, 6.824, 17.233], [8.151, 6.076, 14.448], [4.876, 9.317, 12.784], [10.256, 5.661, 15.569], [6.698, 5.059, 15.995], [8.063, 9.639, 12.494], [3.652, 4.826, 16.296], [3.755, 0.625, 15.978], [0.607, 3.619, 14.182], [3.631, 3.847, 18.876], [4.895, 2.755, 15.064], [8.744, 9.529, 16.958], [9.003, 8.22, 14.503], [7.453, 6.168, 19.826]]}, "structure_after_r2SCAN": {"cell_angstrom": [10.5, 10.5, 30.0], "elements": "O O O O O O Si Si Si O O O Si O Si Si Si Si O O O O O Si O O O Si O O Si O O O Si O O O Si O O Si O O O O O Si Si O Si O O O O O Si O O Si O Si O Si Si Si O O Si O O O O Hf Hf O Hf Hf O O Hf O O O Hf O O O O O O O Hf O Hf O O O O O Hf Hf O O O Hf Hf Hf O Hf O Hf O O O Hf O Hf O O O O O Hf O O O O O Hf O O Hf O Hf O O O Hf O O Hf Hf O Nd O O Nd O Nd O O O Nd Ba Ba Ba O O Ba O O", "tags": "110011000000110100011000011101011011011011000001000010111000010101010111122221121222212121222121212221222112111121121212212111122212111111112212111111111111111111", "positions_angstrom": [[2.026, 5.795, 13.544], [3.044, 5.707, 10.905], [2.245, 6.961, 6.168], [9.739, 0.756, 5.382], [0.777, 1.382, 11.339], [6.957, 9.996, 10.468], [4.377, 3.445, 6.95], [8.325, 4.834, 6.73], [2.793, 5.748, 7.096], [3.972, 4.904, 6.317], [1.731, 2.239, 9.02], [9.006, 8.667, 5.709], [3.874, 10.441, 11.938], [2.379, 9.838, 11.852], [6.05, 4.673, 8.958], [7.294, 2.132, 13.101], [5.438, 9.182, 6.786], [8.047, 7.608, 6.506], [8.058, 1.578, 7.152], [0.659, 4.031, 10.986], [4.408, 7.873, 10.712], [2.16, 9.079, 7.919], [0.265, 2.458, 6.958], [9.608, 6.411, 8.741], [4.755, 3.789, 8.51], [7.0, 3.629, 9.808], [6.697, 7.588, 12.466], [0.867, 10.225, 11.442], [3.973, 8.956, 6.11], [8.675, 4.142, 11.594], [6.451, 1.424, 7.03], [5.881, 2.687, 12.505], [3.582, 3.931, 12.74], [10.213, 9.863, 7.589], [9.94, 5.116, 11.412], [9.54, 2.529, 9.665], [1.187, 9.284, 5.511], [5.544, 5.923, 9.773], [4.469, 2.688, 13.27], [9.506, 5.06, 7.842], [9.516, 6.171, 10.287], [3.215, 5.509, 12.526], [5.422, 9.258, 8.429], [1.712, 4.614, 7.568], [3.032, 2.526, 6.836], [6.487, 8.022, 6.38], [5.645, 2.652, 6.318], [4.02, 6.525, 9.884], [9.346, 2.083, 6.292], [3.34, 6.514, 8.409], [2.411, 8.58, 6.383], [6.914, 4.845, 7.577], [7.91, 3.283, 14.056], [8.411, 7.38, 8.115], [0.541, 9.58, 9.998], [10.366, 9.612, 12.52], [0.596, 2.544, 10.214], [0.404, 7.352, 8.512], [8.251, 6.157, 5.793], [1.647, 2.975, 7.59], [6.047, 0.08, 6.226], [5.132, 7.808, 12.199], [5.942, 1.275, 8.563], [8.24, 2.962, 10.569], [10.173, 9.781, 5.968], [5.759, 10.434, 9.527], [8.738, 3.546, 5.808], [4.465, 0.301, 10.493], [0.667, 8.96, 8.532], [8.067, 1.766, 11.678], [4.429, 6.533, 12.963], [3.723, 1.262, 12.904], [6.476, 1.64, 19.616], [1.265, 4.504, 22.748], [8.262, 4.498, 22.755], [-0.487, 0.363, 22.457], [-0.482, 7.088, 23.85], [6.455, 3.506, 20.058], [8.917, 1.813, 16.662], [6.516, 5.613, 22.47], [0.2, 2.083, 17.427], [6.516, 0.364, 22.464], [4.767, 5.944, 24.281], [-0.503, 3.084, 22.266], [3.014, 1.835, 23.85], [-0.421, 8.382, 18.051], [1.263, 0.695, 24.267], [4.441, 7.226, 20.319], [4.762, 3.132, 24.234], [1.403, 2.707, 16.017], [1.273, 8.388, 24.213], [3.032, 8.337, 22.261], [-0.491, 1.836, 23.849], [1.117, 6.846, 16.579], [3.023, 7.09, 23.849], [3.577, 1.326, 19.338], [8.269, 8.385, 24.227], [6.567, 3.996, 18.11], [1.269, 5.948, 24.273], [1.256, 3.134, 24.216], [4.768, 9.749, 22.745], [-0.402, 8.182, 20.074], [8.265, 0.69, 24.274], [3.018, 0.364, 22.455], [4.773, 8.386, 24.224], [5.251, 0.338, 18.76], [6.407, 8.088, 20.153], [4.768, 4.499, 22.757], [3.311, 9.416, 18.181], [3.34, 5.782, 19.454], [1.516, 4.664, 20.651], [6.314, 5.908, 17.561], [4.76, 0.689, 24.272], [4.343, 6.207, 17.783], [-0.6, 6.253, 19.564], [6.512, 1.836, 23.857], [4.886, 9.704, 20.614], [8.264, 9.749, 22.748], [7.25, 0.74, 13.914], [8.271, 5.942, 24.278], [3.022, 3.085, 22.268], [1.185, 9.437, 20.591], [3.02, 5.612, 22.465], [2.639, 2.839, 20.025], [1.851, 9.053, 15.414], [4.584, 4.258, 20.545], [1.98, 7.289, 19.259], [8.256, 3.133, 24.232], [6.51, 3.082, 22.272], [1.266, 9.753, 22.741], [8.32, 8.968, 20.491], [-0.486, 5.61, 22.464], [3.082, 8.793, 20.107], [5.616, 0.896, 16.91], [-0.354, 4.26, 19.926], [8.269, 4.129, 20.621], [0.701, 2.451, 19.462], [6.311, 9.087, 18.454], [1.534, 8.79, 17.318], [0.836, 0.215, 17.373], [-0.488, 8.335, 22.264], [6.52, 7.089, 23.856], [9.851, 6.209, 17.296], [6.522, 8.334, 22.266], [0.514, 7.546, 14.224], [-0.495, 4.236, 17.94], [10.0, 5.894, 12.775], [6.793, 2.74, 16.144], [7.963, 6.856, 16.851], [7.787, 6.104, 14.312], [4.755, 9.319, 12.76], [9.736, 5.516, 15.385], [6.169, 5.124, 15.694], [8.011, 9.549, 12.458], [3.161, 4.844, 15.929], [3.215, 0.72, 15.762], [0.041, 3.454, 14.042], [2.899, 4.024, 18.483], [4.631, 2.759, 14.858], [8.133, 9.688, 16.578], [8.76, 8.216, 14.385], [6.836, 6.32, 19.48]]}, "notes_on_the_results": {"known_limit": "Where our DFT code holds a lanthanide's 4f shell in the core, it uses pslibrary's PAW files with an added f projector. That projector was set by agreement with VASP, so a repeat in VASP isn't wholly independent. "}, "run_times": ["melt and quench of 2 cells with the learned potential PET-MAD, 64 runs (162 atoms): 2,136 to 4,537 s each on 4 vCPUs (AMD EPYC, Intel Xeon).", "r²SCAN relaxation in our DFT code, 128 runs (162 atoms): 134 to 1,223 s each on 16 vCPUs (AMD EPYC, Intel Xeon).", "HSE06 single point in our DFT code, 4 runs (162 atoms): 414 to 756 s each on 16 vCPUs (AMD EPYC, Intel Xeon)."]}